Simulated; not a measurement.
{"formula": "K2LiIF6", "space_group": "P-1", "property": "Bader charges", "method": {"name": "r²SCAN, with Bader's analysis of the density", "program": "our DFT code", "known_error": "In our tests on over 100 crystals, our DFT code's and VASP's mean charges of an element differed by 0.01 e in the median, and by about 0.3 e at most, in perchlorates, where our DFT code's match a calculation with all the electrons."}, "notes": ["Sites are numbered by element in the order of the structure's list, and are given only where an element's atoms differ by 0.05 e or more.", "A Bader charge is not an oxidation state: in a salt it's usually smaller, and in an alloy it also counts how the atoms share the space.", "Our own script averages the atoms' charges, and gives any maximum of the density on a bond between two like atoms of a non-metal or metalloid to those atoms.", "The values leave out spin–orbit coupling.", "The remaining notes are on the crystal's structure and ground state.", "The gap of a halide in r²SCAN is typically 25 to 35% too narrow, by our tests."], "caution": "The crystal's structure or ground state is in some doubt; see the notes after the results.", "values": {"mean_charges_e": {"K": 0.89, "Li": 0.92, "I": 1.89, "F": -0.77}, "charges_of_unlike_sites_e": {"F1": -0.7, "F2": -0.88, "F3": -0.71}, "mean_basin_volumes_Å3": {"K": 19.4, "Li": 3.6, "I": 25.9, "F": 17.2}}, "structure": {"cell": {"a": 4.956, "b": 6.243, "c": 6.477, "alpha": 111.16, "beta": 91.2, "gamma": 108.92}, "sites": [["K", "2i", 0.2662, 0.5643, 0.8149], ["Li", "1a", 0, 0, 0], ["I", "1f", 0.5, 0, 0.5], ["F", "2i", 0.1055, 0.8041, 0.5446], ["F", "2i", 0.1887, 0.3206, 0.0665], ["F", "2i", 0.3525, 0.9766, 0.1945]], "relaxed_in": "r²SCAN", "starting_structure": "a calculated one from the Alexandria database"}, "ground_state": {"method": "r²SCAN", "program": "our DFT code", "energy_above_hull_meV_per_atom": 83, "magnetic_order": "none"}, "notes_on_the_results": {"notes": ["The remaining notes are on the crystal's structure and ground state.", "The crystal's relaxation moved far from the starting structure."]}, "run_times": {"this_property": ["Our DFT code, r²SCAN single point with Bader charges (10 atoms, 240 k-points): 9 s on 16 vCPUs (Intel Xeon)."]}}